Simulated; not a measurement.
{"formula": "LiCdPO4", "space_group": "Pna2_1", "property": "effective masses", "method": {"name": "r²SCAN without spin–orbit coupling or phonons, as the bare bands' conductivity masses, averaged over each edge's carriers at 300 K", "program": "The DFT code and BoltzTraP2 26.3.1", "known_error": "We have no test on bands as narrow as its holes', whose masses depend strongly on the functional, and whose real carriers often hop as small polarons, while in our tests the electrons' masses of 12 semiconductors were 8% off HSE06's."}, "notes": ["A carrier's mass is the harmonic mean over directions.", "The distance to the next band is the least at one k-point, among the states within 0.1 eV of the edge.", "Coordinates of k are in the reciprocal axes of the conventional cell.", "The remaining notes are on the crystal's structure and ground state.", "The gap in r²SCAN is typically 20 to 30% too narrow, by our tests."], "values": {"electron_mass_mₑ": 0.47, "electron_masses_by_direction_mₑ": {"along c": 0.43, "along a": 0.43, "along b": 0.58}, "electron_density_of_states_mass_mₑ": 0.47, "effective_density_of_conduction_states_at_300_K_per_cm3": 8e+18, "conduction_bottom_at": "Γ", "distance_to_the_next_conduction_band_eV": 1.32, "hole_mass_mₑ": 3.3, "hole_masses_by_direction_mₑ": {"along c": 2.5, "along a": 3.4, "along b": 4.5}, "hole_density_of_states_mass_mₑ": 7.7, "effective_density_of_valence_states_at_300_K_per_cm3": 5.4e+20, "valence_top_at": "zone-boundary point k = (0, 0.5, 0.5)", "distance_to_the_next_valence_band_eV": 0.0}, "structure": {"cell": {"a": 10.711, "b": 4.8, "c": 6.305}, "sites": [["Li", "4a", 0.0066, 0.0278, 0], ["Cd", "4a", 0.2166, 0.5489, 0.2638], ["P", "4a", 0.0874, 0.6082, 0.7682], ["O", "4a", 0.0462, 0.2706, 0.2658], ["O", "4a", 0.0917, 0.291, 0.7742], ["O", "4a", 0.1541, 0.7445, 0.9621], ["O", "4a", 0.1542, 0.7349, 0.5707]], "relaxed_in": "r²SCAN", "starting_structure": "a measured one from the Crystallography Open Database"}, "ground_state": {"method": "r²SCAN", "program": "dft", "energy_above_hull_meV_per_atom": 0, "magnetic_order": "none"}, "notes_on_the_results": {"notes": ["The valence band comes within 0.02 eV of its top at Γ too.", "Two bands meet at the valence top."]}, "run_times": {"this_property": ["r²SCAN single point with band energies, 6 runs (28 atoms, 36 k-points): from 13 s (bands at 29 k-points) to 50 s (bands at 320 k-points) on 16 vCPUs (AMD EPYC), summing to 3.2 min.", "r²SCAN single point with band energies (28 atoms, 36 k-points, bands at 1 k-point): 23 s on 4 vCPUs (AMD EPYC).", "BoltzTraP2, band interpolation and Boltzmann transport (28 atoms, 9 bands, 513 irreducible k-points): 14 s on 4 vCPUs (AMD EPYC).", "Together these used 53 vCPU-minutes."]}}